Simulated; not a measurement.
{"formula": "AgBePO4", "space_group": "I-4", "property": "orbital make-up of the electronic states", "method": {"name": "r²SCAN, with Löwdin's projections of the states", "program": "our DFT code", "known_error": "In our tests on 61 crystals, our DFT code and VASP agreed within 0.05 eV on a centre and 1 point on a share nine times in ten, but another choice of orbitals often changes a share by 10 to 60% of itself, and typically moves a centre by 0.1 eV, or by 0.3 for an early metal's d and 0.7 for a metal's p."}, "notes": ["Our DFT code projects the states on free atoms' orbitals, made orthogonal by Löwdin's method, and our own script averages over energy, so counts and shares are approximate.", "A shell's centre is the mean energy of the middle 80% of its filled states, over all its element's atoms, and its marks are the means around their 10% and 90% points. Its count includes its share of the bonds, so a formally empty shell has one too.", "What a shell has below the lowest energy that is counted, as in the 2s bands of N, O and F, is left out, so its count can be short.", "Energies are from the valence-band top, and states are counted down to −12 eV. A shell may have gaps between its marks, so its centre is a mean and needn't be a level. Weight in a distant band can pull a mark far out, and the centre too.", "The shares of the highest filled and the lowest empty state are means over any states that are degenerate with them. Those within 0.3 eV can differ, since a flatter band nearby can outweigh that state.", "The remaining notes are on the crystal's structure and ground state.", "r²SCAN puts Cu's and Ag's filled d levels too high, so such a compound's gap is typically 0.8 to 1.5 eV too narrow, and can close."], "caution": "Some of these results are doubtful; see the notes after them.", "structure": {"cell": {"a": 4.817, "c": 7.154}, "sites": [["Ag", "2a", 0, 0, 0], ["Be", "2b", 0, 0, 0.5], ["P", "2c", 0, 0.5, 0.25], ["O", "8g", 0.1077, 0.2593, 0.3715]], "relaxed_in": "r²SCAN", "starting_structure": "a calculated one from the Alexandria database"}, "values": {"filled_shells": {"Ag 4d": {"electrons_per_atom": 9.9, "centre_eV": -1.23, "lower_mark_eV": -3.2, "upper_mark_eV": -0.3}, "P 3p": {"electrons_per_atom": 1.1, "centre_eV": -6.42, "lower_mark_eV": -7.4, "upper_mark_eV": -3.7}, "O 2p": {"electrons_per_atom": 5.0, "centre_eV": -3.98, "lower_mark_eV": -7.6, "upper_mark_eV": -1.2}}, "shares_within_0.3_eV_of_the_valence_band_top_percent": {"Ag 4d": 63, "O 2p": 34, "P 3p": 1, "the rest": 2}, "shares_within_0.3_eV_of_the_conduction_band_bottom_percent": {"O 2p": 6, "the rest": 94}, "shares_of_the_highest_filled_state_percent": {"Ag 4d": 61, "O 2p": 36, "the rest": 2}, "shares_of_the_lowest_empty_state_percent": {"O 2p": 4, "the rest": 96}}, "ground_state": {"method": "r²SCAN", "program": "our DFT code", "energy_above_hull_meV_per_atom": 32, "magnetic_order": "none"}, "notes_on_the_results": {"notes": ["The rest of the states lies in shells that aren't named, such as most elements' outer s, or in no orbital, as between the atoms. At the conduction-band bottom it is so large that the named shells are a poor description. Most metals' empty p shells aren't projected on, so their neighbours' counts and shares take in part of that weight.", "The remaining notes are on the crystal's structure and ground state.", "The crystal lies 32 meV per atom above another structure of this formula, in space group P2_1/c."]}, "run_times": {"this_property": ["Our DFT code, r²SCAN single point with density of states (7 atoms, 7×7×7 k-mesh, 16×16×16 k-mesh for the density of states): 24 s on 16 vCPUs (Intel Xeon)."]}}